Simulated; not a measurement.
{"property": "capture of carriers at a defect's level", "host": "wurtzite BeO", "formula": "BeO", "space_group": "P6_3mc", "defect": "an interstitial H", "symbol": "H_i", "level": "(+1/0)", "method": "Every value is calculated by DFT, and not measured, in our plane-wave PAW DFT code. Each is under its method's name: the screened hybrid HSE06; DD-r²SCAN, which is r²SCAN with a share of 1/ε∞ = 0.338 of unscreened exact exchange; the middle-range hybrid HISS; or plain r²SCAN, whose gap is too narrow. The cell has 224 sites, on r²SCAN's lattice, with one mean-value k-point and smooth cutoffs centred on 510 eV (HSE06 and HISS) and 540 eV (DD-r²SCAN and r²SCAN). Each charge's start came from a search of many sites, shapes and spins in r²SCAN and HSE06, on an earlier build. HSE06 relaxed those starts. To find two states that a downhill path joins, one charge's structure is then given the other charge and relaxed. Each method relaxed both states at those spins, and followed each along the line through the minima, with closed shells kept unpolarised. Lower electronic states were searched for at both minima's structures, and not at the other points. The points take a looser SCF tolerance than the default, which moved a test's energy by under 0.2 meV. Where the carrier leaves its orbital on the defect, the difference of the two curves is extended as a straight line. Levels have Kumagai and Oba's correction (Phys. Rev. B 89, 195205), and count from that method's own band edges. The ions beyond the cell are added, as a second vibration that a point charge displaces, to the relaxation energies, Huang–Rhys factors, light, barriers and cross-sections. Cross-sections follow Alkauskas, Yan and Van de Walle (Phys. Rev. B 90, 075202), on each method's anharmonic curves. All take HSE06's electron–phonon coupling with the bands within 26 meV of the edge, uncorrected for the cell's charge, and a point charge's Sommerfeld factor at HSE06's harmonic mean mass. That analysis is by our own code. There is no spin–orbit coupling, dispersion term, vibrational entropy or narrowing of the gap by vibrations.", "lab_check": {"result": "This kind missed most of the marks that were set before it was compared with measurements. Only its levels passed. The figures are HSE06's, mostly for Si, Ge and GaN, and no gate oxide or silicon nitride was checked.", "levels": "Passed in HSE06 and DD-r²SCAN, and missed in the other two. 55 of 57 were found, and missed by 0.13 eV on average (10% of the gap), and by up to 0.67. DD-r²SCAN's missed by 0.13, HISS's by 0.18 and r²SCAN's by 0.28. Differences within a host missed by 0.14 eV, which is 90% of their mean size, though those over 0.2 eV had the right sign in 93% of pairs. The only three in oxides (Ga₂O₃ and ZnO) were all about 0.4 eV too shallow (34 to 71% of their depth). HSE06's gaps of GaN and AlN are 8% too narrow, and the other hybrids' 5 to 16% too wide. Oxides' gaps may be further off.", "relaxation_energies": "Missed. 20 were too large by 0.17 eV on average (53% of the measured mean), as an offset and not a factor, and the other hybrids' were larger still. In GaN about 0.07 eV of that comes from how the measured ones are defined. Changes within a host were good to 28%, and those over 0.1 eV had the right sign in 96% of pairs. Ten phonon energies were 37% too low, largely as they leave out the ions beyond the cell.", "light": "Missed. All 16 energies were too low, by 0.45 eV on average (17%; DD-r²SCAN's missed by 12% and HISS's by 11%) and by up to 1.3 in ZnO, though changes over 0.2 eV within a host all had the right sign. Ten widths in GaN were within 11% on average, but their order was unreliable.", "cross_sections": "Missed badly. 30 of 44 got a value. The 16 that release under three times their relaxation energy were off by a median factor of 10, and by up to 10⁵. The other 14 were off by a median factor of about 6,000, and by up to 10¹⁰ or more, nearly all too low, as were all 7 at attractive centres.", "barriers": "Missed. The cross-sections' own had a value for only 11, which missed by 0.02 eV on average, or as much as their size. Of the 16 classical barriers on the curves, 8 were under 0.1 eV, and the rest were 0.12 to 2.3 eV. So a high barrier or a small cross-section here doesn't show that the real capture is slow."}, "known_error": "A random sample, of 69 levels of 25 defects, was repeated in HSE06 in a cell about twice as large, at one k-point. In gaps over 2 eV the levels moved by 0.3% of the gap on average, the relaxation energies by 1.5% of their mean and the barriers by 5% of theirs. In narrower gaps those were 1.3%, 7% and 27%, the last mostly in a few cases. Cross-sections typically moved under twofold, but at worst by over 10⁵ (in Ge). By the later, fuller set of those repeats, about one in nine distances between the minima, and one in seven Huang–Rhys factors, moved by 10% or more. Searching 26 crossings in all coordinates changed their barriers by about 20% of their mean, and lowered 5 by over 0.1 eV. In a small cell, VASP's HSE06 repeated 172 sums of the two relaxation energies to 0.3% of their mean in the wider gaps, and to 0.5% in the narrower. In one more it ended in another electronic state, and was 55% higher. A barrier that rests on an extended curve is rough. Searching 61 defects again, with three times the random moves, found a lower state at 7 of their 183 stable charges (4%).", "definitions": "Q is the mass-weighted distance along the straight line from the higher charge's minimum (x = 0) to the lower's (x = 1). A charge's relaxation energy is its energy at the other's structure above its own minimum. Its phonon energy is from the cell's curvature along Q about that minimum, and its Huang–Rhys factor counts the phonons in its relaxation. A barrier on the curves is the least classical energy at which the two states meet, with the carrier at its band's edge. Tunnelling or a crossing off the line can make a real activation energy far lower, and a repulsive centre's field adds to it. Marcus's is (released − λ)²/4λ, for the mean relaxation energy λ, where the two are within twofold. A capture is inverted if it releases more than the final charge's relaxation energy. Light's energies are vertical ones, between the level and that band's edge. They're given where they lie in the gap and both charges keep the carrier on the defect, and don't show that it glows. A width is at half height, for a Gaussian. It takes one vibration along the line for all those in the cell, and so is narrower than they would give wherever soft and stiff ones both take part. A cross-section is for direct capture by many phonons alone, into one final structure, and is the coefficient over √(3kT/m), with the density-of-states mass. It leaves out capture through excited or hydrogen-like states, other vibrations, Auger capture and light, so a real one can be far larger. The carrier is taken to be in its band, though many oxides trap holes by themselves. A host's atom between the sites, with an empty site beside it, has sometimes just swung aside by about 1 Å, with its bonds whole. A small v is a vacancy.", "notes_with_values_in_HSE06_unless_they_name_another_method": ["Some of these results are doubtful; see the notes after them."], "band_gap_eV": {"HSE06": 9.56, "DD-r²SCAN": 11.71, "HISS": 10.84, "r²SCAN": 8.56}, "level_above_valence_band_eV": {"HSE06": 5.77, "DD-r²SCAN": 6.95, "HISS": 6.52, "r²SCAN": 4.83}, "distance_between_the_minima_u½Å": {"HSE06": 1.63, "DD-r²SCAN": 1.63, "HISS": 1.62, "r²SCAN": 1.62}, "longest_move_of_an_atom_Å": {"HSE06": 0.87, "DD-r²SCAN": 0.87, "HISS": 0.87, "r²SCAN": 0.9}, "part_of_each_relaxation_energy_from_ions_beyond_the_cell_eV": 0.35, "states": [{"charge": 1, "net_spin_μB": 0, "structure_in_HSE06": "One H lies between the sites, with 1 O at 0.98 Å.", "relaxation_energy_eV": {"HSE06": 3.97, "DD-r²SCAN": 4.36, "HISS": 4.38, "r²SCAN": 3.7}, "phonon_energy_meV": {"HSE06": 209, "DD-r²SCAN": 224, "HISS": 224, "r²SCAN": 204}, "Huang_Rhys_factor": {"HSE06": 20.0, "DD-r²SCAN": 20.0, "HISS": 21.0, "r²SCAN": 19.0}}, {"charge": 0, "net_spin_μB": 1, "structure_in_HSE06": "One H lies between the sites, with 3 Be at 1.69 Å and 6 O at 1.89 to 2.01 Å.", "relaxation_is_a_rough_one_from_an_extended_curve_in": "HSE06 and r²SCAN", "relaxation_energy_eV": {"HSE06": 4.11, "DD-r²SCAN": 4.31, "HISS": 4.29, "r²SCAN": 4.16}, "phonon_energy_meV": {"HSE06": 107, "DD-r²SCAN": 109, "HISS": 110, "r²SCAN": 106}, "Huang_Rhys_factor": {"HSE06": 38.0, "DD-r²SCAN": 39.0, "HISS": 38.0, "r²SCAN": 38.0}}], "electron_capture": {"reaction": "H_i(+1) + e⁻ → H_i(0)", "centre": "attractive", "energy_released_eV": {"HSE06": 3.79, "DD-r²SCAN": 4.76, "HISS": 4.32, "r²SCAN": 3.72}, "barrier_rests_on_an_extended_curve_in": "HSE06, DD-r²SCAN, HISS and r²SCAN", "barrier_on_the_curves_eV": {"HSE06": 0.02, "DD-r²SCAN": 0.01, "HISS": 0.01, "r²SCAN": 0.03}, "Marcus's_barrier_eV": {"HSE06": 0.0, "DD-r²SCAN": 0.01, "HISS": 0.0, "r²SCAN": 0.0}, "emitted_light_eV": {"DD-r²SCAN": 0.45}, "absorbed_light_that_frees_the_carrier_eV": {"HSE06": 7.76, "DD-r²SCAN": 9.12, "HISS": 8.7, "r²SCAN": 7.43}, "doubts_on_the_cross_section": "A value over 7.4e-14 cm² passes what s-wave scattering allows at 300 K, so it only shows that the capture is very fast.", "direct_multiphonon_cross_section_at_300_K_cm²": {"HSE06": 3.6e-13, "DD-r²SCAN": 3.4e-13, "HISS": 3.5e-13, "r²SCAN": 3e-13}, "its_range_among_the_hybrids_in_decades": 0.0, "in_HSE06": {"coupling_eV_per_u½Å": 0.11, "coupling_taken_at": "H_i(0)", "Sommerfeld_factor_at_300_K": 18.0, "coefficient_at_300_K_cm³_per_s": 5.6e-06, "cross_section_cm²": {"150 K": 7.2e-13, "450 K": 2.4e-13}, "its_activation_energy_near_300_K_eV": -0.03}}, "hole_capture": {"reaction": "H_i(0) + h⁺ → H_i(+1)", "centre": "neutral", "energy_released_eV": {"HSE06": 5.77, "DD-r²SCAN": 6.95, "HISS": 6.52, "r²SCAN": 4.83}, "barrier_on_the_curves_eV": {"HSE06": "not found, as the level stops moving", "DD-r²SCAN": "not found, as the level stops moving", "HISS": "not found, as the level stops moving", "r²SCAN": "not found, as the level stops moving"}, "Marcus's_barrier_eV": {"HSE06": 0.19, "DD-r²SCAN": 0.4, "HISS": 0.28, "r²SCAN": 0.05}, "emitted_light_eV": {"HSE06": 1.81, "DD-r²SCAN": 2.59, "HISS": 2.14, "r²SCAN": 1.13}, "its_width_at_0_K_eV": {"HSE06": 0.78, "DD-r²SCAN": 0.81, "HISS": 0.82, "r²SCAN": 0.73}, "absorbed_light_that_frees_the_carrier_eV": {"DD-r²SCAN": 11.26, "HISS": 10.82}, "no_cross_section": "The curves give none."}, "agreement_between_methods": {"the_level_lies": {"in the gap's upper half": "HSE06, DD-r²SCAN, HISS and r²SCAN"}, "the_electron's_capture_is": {"not inverted": "HSE06 and r²SCAN", "inverted": "DD-r²SCAN and HISS"}, "the_hole's_capture_is": {"inverted": "HSE06, DD-r²SCAN, HISS and r²SCAN"}, "range_of_λ_among_the_hybrids_as_percent_of_its_mean": 7}, "atoms_in_HSE06": {"orbital_that_takes_the_carrier": "By Löwdin's projections at x = 0.5 and one k-point, which can make like atoms differ, it has 53% on H1 (mostly s), 16% on O1 (mostly p), 5% on O2 (mostly p) and 5% on O3 (mostly p), and 0% on the half of the atoms that is furthest from the defect.", "bonds_and_near_distances_that_change_most_Å_from_+1_to_0": ["O1–H1 0.983 → 1.889", "Be4–O1 1.942 → 1.627", "O1–Be1 1.792 → 1.660", "O1–Be2 1.790 → 1.660", "Be3–O1 1.763 → 1.694", "O6–Be1 1.575 → 1.639"], "columns": "atom | place at x = 0, in Å from the defect's middle | move to x = 1, in Å | moments at x = 0 and 1, in μB | Bader charges likewise", "nearest_atoms": ["H1 | 0.00 0.00 0.00 | 0.00 0.46 -0.74 | 0.00 0.35 | 0.62 -0.10", "O1 | 0.00 -0.96 0.20 | 0.00 -0.16 0.09 | 0.00 0.07 | -1.56 -1.73", "Be1 | -1.51 -0.28 0.87 | 0.16 -0.04 -0.06 | 0.00 0.01 | 1.75 1.75", "Be2 | 1.52 -0.28 0.87 | -0.16 -0.04 -0.06 | 0.00 0.01 | 1.75 1.75", "O2 | -1.34 1.22 0.26 | -0.03 0.03 0.03 | 0.00 0.07 | -1.73 -1.73", "O3 | 1.35 1.22 0.26 | 0.03 0.03 0.03 | 0.00 0.07 | -1.73 -1.73", "Be3 | 0.00 -1.12 -1.56 | 0.00 0.03 0.15 | 0.00 0.05 | 1.75 1.75", "O4 | -1.35 -0.32 -1.95 | -0.03 -0.02 -0.02 | 0.00 0.07 | -1.75 -1.73", "O5 | 1.35 -0.32 -1.95 | 0.03 -0.02 -0.02 | 0.00 0.07 | -1.75 -1.73", "Be4 | 0.00 -2.79 0.84 | 0.00 0.13 -0.04 | 0.00 0.01 | 1.75 1.75", "O6 | -2.71 -1.10 0.26 | 0.02 0.00 0.00 | 0.00 0.00 | -1.75 -1.75"]}, "curves_in_HSE06": {"columns": "x | Q in u½Å | the cell's energy in eV above its own minimum, of H_i(+1) | of H_i(0). Brackets mark a point that the curve leaves out, as one charge's electrons are changing their state there or before it, and a dash one that wasn't obtained.", "points": ["-0.37 | -0.60 | 2.580 | –", "-0.28 | -0.45 | 1.410 | (5.198)", "-0.19 | -0.31 | 0.622 | (4.391)", "-0.11 | -0.19 | 0.205 | (3.932)", "0.00 | 0.00 | 0.000 | (3.503)", "0.12 | 0.20 | 0.185 | 2.924", "0.25 | 0.41 | 0.622 | 2.209", "0.38 | 0.61 | 1.174 | 1.528", "0.50 | 0.81 | 1.751 | 0.961", "0.62 | 1.02 | 2.300 | 0.529", "0.75 | 1.22 | 2.796 | 0.231", "0.88 | 1.42 | 3.233 | 0.057", "1.00 | 1.63 | 3.617 | 0.000", "1.20 | 1.94 | 4.159 | 0.138", "1.41 | 2.29 | 4.752 | 0.604", "1.62 | 2.63 | 5.434 | 1.409", "1.83 | 2.98 | 6.267 | 2.617"]}, "host_crystal": {"primitive_cell_Å": ["2.6907 0.0000 0.0000", "-1.3454 2.3303 0.0000", "0.0000 0.0000 4.3706"], "supercell_matrix": [[-3, -5, 1], [-5, -3, -1], [4, 1, -2]], "nearest_image_Å": 12.5, "means_over_directions_in_r²SCAN": {"optical_permittivity": 2.96, "static_permittivity": 6.98, "mean_longitudinal_optical_phonon_meV": 137}, "masses_of_one_band_and_valley_in_HSE06": {"electron": {"density_of_states": 0.57, "harmonic_mean": 0.57}, "hole": {"density_of_states": 1.5, "harmonic_mean": 0.88}}}, "notes_on_the_results": {"notes_with_values_in_HSE06_unless_they_name_another_method": ["This H_i(+1) lies 0.47 eV above the lowest that was found at that charge, and so is metastable. The level between the two charges' lowest states is at 6.24 eV from the valence band's edge.", "H_i(0) is never the lowest charge (a negative U), by at least 0.74 eV: +1 and -1 are equal at 5.50 eV from the valence band's edge.", "In HSE06, DD-r²SCAN, HISS and r²SCAN the level stops moving along the line before it reaches the valence band. An excited state, which an extended curve may follow, or other motions could still take it there, so this doesn't show that holes are captured slowly.", "In HSE06, DD-r²SCAN, HISS and r²SCAN an atom moves by over 0.6 Å, so one straight vibration describes the change only roughly.", "In DD-r²SCAN and HISS the carrier changes its orbital on the defect between the minima. The curves keep to one orbital, so barriers beyond that change are less sure."]}, "run_times": ["HSE06 relaxation and search for lower electronic states in our DFT code, 4 runs (225 atoms): 16 to 23 s each on one H100.", "HSE06 in our DFT code: both charges' relaxations, the points of both curves, and the searches for lower electronic states (225 atoms): 150 s on one H100.", "HSE06 relaxation of the perfect supercell, and band edges in the primitive cell, in our DFT code (224 atoms): 22 s on one H100.", "HSE06 electron–phonon couplings with the band edges in our DFT code (225 atoms): 97 s on one H100.", "DD-r²SCAN in our DFT code: both charges' relaxations, the points of both curves, and the searches for lower electronic states (225 atoms): 184 s on one H100.", "DD-r²SCAN relaxation of the perfect supercell, and band edges in the primitive cell, in our DFT code (224 atoms): 14 s on one H100.", "HISS in our DFT code: both charges' relaxations, the points of both curves, and the searches for lower electronic states (225 atoms): 186 s on one H100.", "HISS relaxation of the perfect supercell, and band edges in the primitive cell, in our DFT code (224 atoms): 36 s on one H100.", "r²SCAN in our DFT code: both charges' relaxations, the points of both curves, and the searches for lower electronic states (225 atoms): 690 s on 32 vCPUs (AMD EPYC 9755).", "r²SCAN relaxation of the perfect supercell, and band edges in the primitive cell, in our DFT code (224 atoms): 10 s on 32 vCPUs (AMD EPYC)."]}